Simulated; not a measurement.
{"formula": "Rb3AlF7", "space_group": "P4/mbm", "property": "band gap", "method": {"name": "HSE06, without phonons or spin–orbit coupling", "program": "dft", "known_error": "In our tests HSE06 and r²SCAN disagreed on which magnets are half-metals, as on Co₂MnSi and Co₂FeSi, and we have no test of one spin's gap against measurement."}, "notes": ["HSE06 exaggerates a metal's splitting of the spins, and can make a half-metal of one that really has no such gap, or no moments.", "The calculation keeps the crystal's symmetry, so it could miss a gap that needs orbitals or charges to order, or atoms to pair.", "The remaining notes are on the crystal's structure and ground state.", "r²SCAN can give a metal moments that are too large, or that the real one lacks, and can choose the wrong order."], "caution": "The crystal's structure or ground state is in some doubt; see the notes after the results.", "structure": {"cell": {"a": 7.901, "c": 5.917}, "sites": [["Rb", "2a", 0, 0, 0], ["Rb", "4h", 0.1863, 0.6863, 0.5], ["Al", "2d", 0, 0.5, 0], ["F", "2b", 0, 0, 0.5], ["F", "4g", 0.1606, 0.6606, 0], ["F", "8k", 0.3883, 0.8883, 0.2204]], "relaxed_in": "r²SCAN", "starting_structure": "a calculated one from the Alexandria database"}, "values": {"band_gap_eV": 0.0, "gap_of_one_spin_eV": 9.23}, "ground_state": {"method": "r²SCAN", "program": "dft", "energy_above_hull_meV_per_atom": 56, "band_gap_eV": 0.0, "magnetic_order": "ferromagnetic", "kind_of_order_is_decided_in_this_method": false}, "notes_on_the_results": {"notes": ["The bands touch, cross or nearly do, so any gap is under 0.05 eV.", "The band edges aren't followed once the gap has closed, so how far the bands overlap or have crossed is unknown.", "It is a half-metal in HSE06: the majority spin has a gap of 9.23 eV, with the Fermi level about 0.6 eV above the gap's lower edge.", "In r²SCAN it is a half-metal too.", "The remaining notes are on the crystal's structure and ground state.", "The magnetic order is undecided, since the lowest states are too close to rank with confidence.", "The ground state's Fermi level lies less than 0.1 eV below a gap of about 7.8 eV, with 2 holes between them for every 22 atoms. The crystal's carriers and moments are those of holes in its anions' p bands. A functional without exact exchange spreads such holes too far, and so can a hybrid on the same symmetric structure. A real crystal would probably trap them, on single anions or in bonds between two, and not be a magnetic metal."]}, "run_times": {"this_property": ["HSE06 single point with band energies (22 atoms, 54 k-points, bands at 11 k-points, spin-polarised): 2.9 min on 16 vCPUs (Intel Xeon)."]}}